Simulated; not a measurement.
{"formula": "BaGa2GeSe6", "space_group": "P1", "property": "Seebeck coefficient against doping and temperature", "of": {"carriers": "holes"}, "method": {"name": "Boltzmann equation at a constant relaxation time, on r²SCAN's bands with spin–orbit coupling and without rVV10", "program": "The DFT code and BoltzTraP2 26.3.1", "known_error": "In our only tests with gaps over 1 eV in r²SCAN, on three oxides and TiCoSb, whose gaps reach 2.2 eV, it fell short of all 14 measured coefficients, typically by a third."}, "notes": ["BoltzTraP2 interpolated the bands from 621 k-points that symmetry leaves distinct, and misses further points near the edges by about 2 meV.", "Each mass is that of one parabolic band with as many holes and the same conductivity or Seebeck coefficient.", "The values without an axis are for grains of all orientations side by side. In so low a symmetry the axes are the conductivity's principal ones, which are found anew at each doping and temperature.", "While one sign of carrier conducts, the coefficient depends on how the relaxation time changes with energy, and not on its length. The second set of values has scattering in proportion to the density of states, which in doped crystals missed measurements by more, nearly always falling short, and sometimes had the wrong sign.", "The highest power factor is sought among the dopings of 10¹⁷ to 10²¹ per cm³ that give the coefficient the carriers' own sign, and leave the Fermi level within 0.5 eV of the gap.", "Doping only moves the Fermi level in the static crystal's bands, which is crude at 10²¹ per cm³. Phonon drag and polarons are left out, and whether the crystal can be so doped or so heated isn't calculated.", "The remaining notes are on the crystal's structure and ground state.", "The gap in r²SCAN+rVV10 is typically 20 to 30% too narrow, by our tests."], "values": {"net_doping_per_cm3": [1e+18, 1e+19, 1e+20, 1e+21], "seebeck_coefficient_microvolt_per_K": {"300 K": [551, 358, 200, 93], "600 K": [704, 506, 314, 143], "900 K": [760, 562, 365, 176]}, "seebeck_coefficient_with_scattering_by_density_of_states_microvolt_per_K": {"300 K": [427, 233, 69, 9], "600 K": [575, 377, 188, 56], "900 K": [658, 460, 266, 102]}, "seebeck_coefficient_by_axis_microvolt_per_K": {"best conducting": {"300 K": [540, 347, 186, 81], "600 K": [687, 489, 297, 128], "900 K": [743, 545, 348, 159]}, "second": {"300 K": [573, 381, 221, 107], "600 K": [725, 527, 334, 157], "900 K": [775, 577, 380, 188]}, "third": {"300 K": [595, 403, 248, 118], "600 K": [748, 550, 356, 173], "900 K": [798, 599, 402, 209]}}, "conductivity_over_relaxation_time_1e18_per_ohm_m_s": {"300 K": [0.03, 0.29, 2.5, 16], "600 K": [0.017, 0.17, 1.6, 13], "900 K": [0.012, 0.12, 1.2, 10]}, "conductivity_over_relaxation_time_by_axis_1e18_per_ohm_m_s": {"best conducting": {"300 K": [0.065, 0.63, 5.2, 29], "600 K": [0.032, 0.32, 3.0, 22], "900 K": [0.022, 0.22, 2.1, 17]}, "second": {"300 K": [0.018, 0.18, 1.6, 12], "600 K": [0.012, 0.12, 1.2, 10], "900 K": [0.0097, 0.097, 0.95, 8.6]}, "third": {"300 K": [0.0079, 0.078, 0.74, 6.9], "600 K": [0.0066, 0.066, 0.65, 6.0], "900 K": [0.0058, 0.058, 0.57, 5.4]}}, "fermi_level_below_the_valence_band_top_eV": {"300 K": [-0.09, -0.03, 0.04, 0.13], "600 K": [-0.28, -0.16, -0.04, 0.1], "900 K": [-0.5, -0.32, -0.14, 0.06]}, "conductivity_mass_in_electron_masses": {"300 K": [0.93, 0.96, 1.1, 1.8], "600 K": [1.6, 1.7, 1.7, 2.2], "900 K": [2.3, 2.3, 2.3, 2.7]}, "seebeck_mass_in_electron_masses": {"300 K": [1.6, 1.6, 2.1, 3.3], "600 K": [2.5, 2.6, 2.6, 2.9], "900 K": [2.6, 2.6, 2.6, 2.6]}, "highest_power_factor_over_relaxation_time_1e10_W_per_m_K2_s": {"300 K": 15, "600 K": 27, "900 K": 32}, "doping_at_that_power_factor_per_cm3": {"300 K": 6e+20, "600 K": 7e+20, "900 K": 9e+20}, "seebeck_coefficient_at_that_power_factor_microvolt_per_K": {"300 K": 116, "600 K": 167, "900 K": 185}, "gap_of_these_bands_eV": 2.19}, "structure": {"cell": {"a": 6.482, "b": 6.543, "c": 6.621, "alpha": 99.33, "beta": 102.23, "gamma": 99.08}, "sites": [["Ba", "1a", 0, 0, 0], ["Ga", "1a", 0.5412, 0.394, 0.8313], ["Ga", "1a", 0.806, 0.5329, 0.4162], ["Ge", "1a", 0.389, 0.8206, 0.5576], ["Se", "1a", 0.1259, 0.5893, 0.2783], ["Se", "1a", 0.2496, 0.1347, 0.5843], ["Se", "1a", 0.4455, 0.7372, 0.8956], ["Se", "1a", 0.5755, 0.2554, 0.1467], ["Se", "1a", 0.7219, 0.881, 0.4672], ["Se", "1a", 0.8866, 0.4474, 0.7573]], "relaxed_in": "r²SCAN+rVV10", "starting_structure": "a calculated one from the Materials Project"}, "ground_state": {"method": "r²SCAN+rVV10", "program": "dft", "energy_above_hull_meV_per_atom": 0, "magnetic_order": "none"}, "notes_on_the_results": {"notes": ["The bands have a gap of 2.19 eV, against a gap of 2.27 eV without spin–orbit coupling.", "Within 0.3 eV of their top, the valence bands have maxima at Γ (one valley), at a point near k = (0.27, 0.28, 0.25) (2 valleys, in one spin–orbit branch, 0.06 eV lower), at a point near k = (0.27, 0.3, 0.23) (2 valleys, in one spin–orbit branch, 0.09 eV lower), at Γ (one valley, 0.19 eV lower) and further off at other points. Here k is in the reciprocal axes of the conventional cell. Valleys with a barrier of under 15 meV between them count as one. Where the coupling parts the spins, a valley that is named for a point may lie beside it."]}, "run_times": {"this_property": ["r²SCAN single point (10 atoms, 48 k-points): 21 s on 4 vCPUs (AMD EPYC).", "r²SCAN single point (10 atoms, 168 k-points): 16 s on 16 vCPUs (AMD EPYC).", "r²SCAN single point with band energies (10 atoms, 48 k-points, bands at 154 k-points): 21 s on 16 vCPUs (AMD EPYC).", "r²SCAN single point with band energies, 2 runs (10 atoms, 48 k-points): 25 s (bands at 30 k-points) and 26 s (bands at 44 k-points) on 4 vCPUs (AMD EPYC).", "r²SCAN+SOC single point with band energies, 5 runs (10 atoms, 48 k-points): from 53 s (bands at 86 k-points) to 99 s (bands at 153 k-points) on 16 vCPUs (AMD EPYC), summing to 6.9 min.", "BoltzTraP2, band interpolation and Boltzmann transport (10 atoms, 18 bands, 621 irreducible k-points): 16 s on 4 vCPUs (AMD EPYC).", "BoltzTraP2, band interpolation and search for valleys (10 atoms, 18 bands, 621 irreducible k-points): 10 s on 4 vCPUs (AMD EPYC).", "Together these used 2.1 vCPU-hours."]}}